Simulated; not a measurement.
{"formula": "Sn3AsSe2", "space_group": "C2/c", "property": "plasma frequency and Fermi velocity", "method": {"name": "r²SCAN+rVV10", "program": "The DFT code and BoltzTraP2 26.3.1", "known_error": "In our tests on 28 metals, its plasma frequencies missed the measured ones by 13% in the median and were mostly too high, most of all in the magnets Fe and FeSn, at 1.7 and 2.6 times the measured."}, "notes": ["BoltzTraP2 interpolated the bands from 4238 irreducible k-points. The sums over the Fermi surface are at 300 K, without spin–orbit coupling. The plasma frequency is Drude's, unscreened. All electrons are taken to have one mean free path λ, which isn't calculated. Correlations that make electrons heavier are left out."], "values": {"plasma_frequency_eV": 4.43, "rms_fermi_velocity_1e5_m_per_s": 7.47, "resistivity_times_mean_free_path_1e-16_ohm_m2": 20.0, "lowest_plasma_frequency_eV": 4.28, "highest_plasma_frequency_eV": 4.68, "resistivity_times_mean_free_path_along_best_axis_1e-16_ohm_m2": 18.5, "resistivity_times_mean_free_path_along_worst_axis_1e-16_ohm_m2": 20.8}, "structure": {"cell": {"a": 7.287, "b": 12.53, "c": 7.122, "beta": 109.51}, "sites": [["Sn", "4c", 0.25, 0.25, 0], ["Sn", "8f", 0.2339, 0.0782, 0.4954], ["As", "4e", 0, 0.9155, 0.25], ["Se", "4e", 0, 0.2463, 0.25], ["Se", "4e", 0, 0.5857, 0.25]], "relaxed_in": "r²SCAN+rVV10", "starting_structure": "a calculated one from the Alexandria database"}, "ground_state": {"method": "r²SCAN+rVV10", "program": "dft", "energy_above_hull_meV_per_atom": 56, "magnetic_order": "none"}, "notes_on_the_results": {"notes": ["The plasma frequency is 4.68 eV at 14° from c, 4.32 along b and 4.28 at 14° from the normal to the bc plane, with a root mean square of 4.43. On their own k-mesh, these sums have 0.34 states per eV and atom at the Fermi level.", "The resistivity times λ is 18.5 × 10⁻¹⁶ Ω m² at 14° from c and 20.8 across that direction, with a harmonic mean of 20.0."]}, "run_times": {"this_property": ["r²SCAN+rVV10 single point with band energies, 11 runs (12 atoms, 180 k-points): from 18 s (bands at 320 k-points) to 2.0 min (bands at 1,550 k-points) on 16 vCPUs, summing to 11 min.", "BoltzTraP2, band interpolation and Boltzmann transport, 4 runs (12 atoms, 4 bands): from 6 s (205 irreducible k-points) to 14 s (1,550 irreducible k-points) on 4 vCPUs (Intel Xeon), summing to 34 s.", "BoltzTraP2, band interpolation and Boltzmann transport (12 atoms, 4 bands, 4,238 irreducible k-points): 41 s on 32 vCPUs (AMD EPYC).", "Together these used 3.4 vCPU-hours."]}}